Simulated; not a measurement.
{"formula": "AgAu4", "space_group": "Immm", "property": "plasma frequency and Fermi velocity", "method": {"name": "r²SCAN", "program": "The DFT code and BoltzTraP2 26.3.1", "known_error": "In our tests on 28 metals, its plasma frequencies missed the measured ones by 13% in the median and were mostly too high, most of all in the magnets Fe and FeSn, at 1.7 and 2.6 times the measured."}, "notes": ["The sums over the Fermi surface are at 300 K, without spin–orbit coupling. The plasma frequency is Drude's, unscreened. All electrons are taken to have one mean free path λ, which isn't calculated. Correlations that make electrons heavier are left out."], "caution": "Some of these results are doubtful; see the notes after them.", "values": {"plasma_frequency_eV": 8.22, "rms_fermi_velocity_1e5_m_per_s": 13.0, "resistivity_times_mean_free_path_1e-16_ohm_m2": 9.75, "lowest_plasma_frequency_eV": 7.99, "highest_plasma_frequency_eV": 8.51, "resistivity_times_mean_free_path_along_best_axis_1e-16_ohm_m2": 8.85, "resistivity_times_mean_free_path_along_worst_axis_1e-16_ohm_m2": 10.4}, "structure": {"cell": {"a": 2.9, "b": 4.139, "c": 14.536}, "sites": [["Ag", "2a", 0, 0, 0], ["Au", "4i", 0, 0, 0.1997], ["Au", "4i", 0, 0, 0.401]], "relaxed_in": "r²SCAN", "starting_structure": "a calculated one from the Alexandria database"}, "ground_state": {"method": "r²SCAN", "program": "dft", "energy_above_hull_meV_per_atom": 8, "magnetic_order": "none"}, "notes_on_the_results": {"notes": ["The plasma frequency is 8.51 eV along a, 8.14 along c and 7.99 along b, with a root mean square of 8.22. On their own k-mesh, these sums have 0.27 states per eV and atom at the Fermi level.", "The resistivity times λ is 8.85 × 10⁻¹⁶ Ω m² along a, 10.1 along c and 10.4 along b, with a harmonic mean of 9.75.", "A check of the slopes at some points suggests that the interpolation makes the plasma frequency about 3% too low."]}, "run_times": {"this_property": ["r²SCAN single point with band energies, 7 runs (5 atoms, 480 k-points): from 22 s (bands at 320 k-points) to 32 s (bands at 410 k-points) on 4 vCPUs (Intel Xeon), summing to 3.3 min.", "r²SCAN single point with band energies, 21 runs (5 atoms, 480 k-points): from 10 s to 30 s (both of those: bands at 1,270 k-points) on 16 vCPUs (Intel Xeon), summing to 6.1 min.", "BoltzTraP2, band interpolation and Boltzmann transport, 4 runs (5 atoms, 5 bands): from 16 s (166 irreducible k-points) to 73 s (2,645 irreducible k-points) on 4 vCPUs (AMD EPYC), summing to 2.1 min.", "BoltzTraP2, band interpolation and Boltzmann transport, 2 runs (5 atoms, 5 bands): 4.2 min (7,623 irreducible k-points) and 19 min (16,641 irreducible k-points) on 32 vCPUs.", "Together these used 14 vCPU-hours."]}}